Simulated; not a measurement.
{"formula": "Hf3ZrBN3", "space_group": "Pm-3m", "property": "surface energy and work function", "of": {"face": "(2 1 0)", "terminations": ["HfZrN2, with Hf2BN at 1.03 Å beneath it as cut", "Hf2BN, with HfZrN2 at 1.03 Å beneath it as cut"]}, "method": {"name": "r²SCAN on a slab", "program": "dft", "known_error": "In our r²SCAN tests, work functions were 0.2 eV too low on average and up to 0.7 (37 faces of 16 crystals), and five elements' mean surface energies within 21% of measurement; compounds' are untested."}, "notes": ["The surface stress is rough: in our test on one face of a metal, it went from 0.8 to 1.9 N/m with the mesh and the thickness.", "The slab's two sides differ, so its energy and stress are their means, and any pair of numbers is in the order of the terminations.", "The slab is bare and stoichiometric. A learned potential (PET-OMat) chose its cut and starting positions, from which r²SCAN relaxed it, with its middle held. A reconstruction may have been missed, and no other thickness was tried.", "The values leave out spin–orbit coupling."], "structure": {"cell": {"a": 4.608}, "sites": [["Hf", "3c", 0, 0.5, 0.5], ["Zr", "1a", 0, 0, 0], ["B", "1b", 0.5, 0.5, 0.5], ["N", "3d", 0.5, 0, 0]], "relaxed_in": "r²SCAN", "starting_structure": "a calculated one, made by putting other elements into a structure from the Materials Project or the Crystallography Open Database and relaxing it with the learned potential PET-OMat", "slab": {"atoms": 40, "thickness_A": 10.3, "surface_cell": {"a": 4.61, "b": 10.3, "gamma": 90.0}}}, "values": {"mean_surface_energy_J_per_m2": 2.47, "work_function_eV": [2.48, 3.27], "mean_tensile_surface_stress_averaged_over_directions_N_per_m": 1.4, "outer_atoms_move_out_from_slab_middle_A": [{"Hf": -0.14, "N": -0.12, "Zr": -0.18}, {"Hf": -0.11, "B": 0.11, "N": -0.07}]}, "ground_state": {"method": "r²SCAN", "program": "dft", "energy_above_hull_meV_per_atom": 8, "magnetic_order": "none"}, "notes_on_the_results": {"notes": ["The cut breaks 21.1 Hf–Hf (3.26 Å), 21.1 Hf–Zr (3.26 Å), 12.6 Hf–N (2.30 Å), 6.3 Hf–B (2.30 Å) and 6.3 Zr–N (2.30 Å) bonds per nm², for the two new faces together.", "Another cut of this face gives 2.59 J/m², as the mean of its two sides."]}, "run_times": {"this_property": ["The learned potential PET-OMat, first guess at the structure, which DFT may not use (8 atoms): 9 s on 4 vCPUs (AMD EPYC).", "The learned potential PET-OMat, screening and relaxations of candidate slabs, 3 runs (at most 112 atoms): from 33 s (1 face) to 53 s (7 faces) on 16 vCPUs (AMD EPYC), summing to 2.1 min.", "r²SCAN relaxation in a fixed cell (24 atoms, 64 k-points, cell with vacuum, 6 steps): 66 s on 4 vCPUs (Intel Xeon).", "r²SCAN single point (24 atoms, 144 k-points, cell with vacuum): 15 s on 16 vCPUs (AMD EPYC).", "r²SCAN single point (8 atoms, 2,160 k-points): 18 s on 4 vCPUs (Intel Xeon 6975P-C).", "r²SCAN relaxation in a fixed cell, 3 runs (cell with vacuum): from 32 s (32 atoms, 48 k-points, 6 steps) to 71 s (40 atoms, 32 k-points, 7 steps) on 16 vCPUs (AMD EPYC), summing to 2.8 min.", "r²SCAN single point, 3 runs (cell with vacuum): from 45 s (32 atoms, 108 k-points) to 1.7 min (40 atoms, 72 k-points) on 16 vCPUs (AMD EPYC), summing to 3.8 min.", "r²SCAN single point, 2 runs (8 atoms): 94 s (2,160 k-points) and 1.7 min (2,304 k-points) on 4 vCPUs (Intel Xeon).", "Together these used 2.7 vCPU-hours.", "These runs were for 4 cuts of its faces together."]}}